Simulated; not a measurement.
{"formula": "Be2C", "space_group": "Fm-3m", "property": "point defect", "of": {"defect": "P on C's site"}, "method": {"name": "HSE06 supercell at one k-point, with the atoms held where r²SCAN left them after a search in PBEsol, and corrected for its size", "program": "VASP 6.6.1, with our DFT code for the band gap and the permittivities, and pydefect 0.10.1 for the correction"}, "notes": ["Charges from +1 to −1 were calculated, in a supercell of 108 atoms whose images lie 9.7 Å apart. There, at one mean-value k-point, away from Γ, VASP relaxed nine defect structures with PBEsol, and then, with r²SCAN, the best at each charge that the defect held. A relaxation stops, often at its first step in the second functional, once it is predicted to gain under 4 meV more in the first or 8 meV in the second, and that gain is counted. One that runs out of steps may have up to 50 meV left. The size correction (after Kumagai and Oba) uses a static permittivity of 14.5.", "Only the nearest neighbours are listed, so longer bonds may be left out.", "A shallow level's depth isn't the hybrid's own, since the model takes its mass and permittivity from the study in r²SCAN.", "The remaining notes are on the crystal's structure and ground state.", "The gap in r²SCAN is typically 20 to 30% too narrow, by our tests."], "caution": "Some of these results are doubtful; see the notes after them.", "values": {"host_band_gap_eV": 1.91, "stable_charges": [1, 0], "transition_levels": [{"charges": "+1/0", "above_valence_band_eV": 1.89, "below_conduction_band_eV": 0.02, "kind": "shallow donor"}]}, "structure": {"cell": {"a": 4.321}, "sites": [["Be", "8c", 0.25, 0.25, 0.25], ["C", "4a", 0, 0, 0]], "relaxed_in": "r²SCAN", "starting_structure": "a measured one from the Crystallography Open Database"}, "ground_state": {"method": "r²SCAN", "program": "our DFT code", "energy_above_hull_meV_per_atom": 0, "magnetic_order": "none"}, "notes_on_the_results": {"notes": ["VASP then ran HSE06 on two of the defect's structures and on the perfect cell, with the atoms held. Those are the states that were stable in r²SCAN or might become so, and the hybrid hasn't tested any other charge. The valence-band top is the perfect cell's highest level, moved by r²SCAN's step from its k-point to the true top, and the gap of 1.9 eV is HSE06's by our DFT code.", "As the Fermi level rises through the gap, the defect's charge goes from +1 to 0. (+1/0) is shallow: no deeper state of its electron was found, and a hydrogen-like model with a calculated band mass of 0.29 free-electron masses binds it by roughly 0.019 eV. No negative state was found to be stable in the gap.", "Counting from the valence-band top, the study from r²SCAN's energies, in the same gap, has (+1/0) shallow, about 0.019 eV from the conduction-band bottom by a hydrogen-like model.", "At a charge of +1, it has 8 Be at 2.06 Å, where C had 8 Be at 1.87 Å.", "In HSE06 some of the charge is in a band at a charge of 0, so that state is left out.", "At a charge of −1 the extra electrons spread widely from each of the search's usual starting structures that settled in PBEsol, whose conduction band lies too low. So three distorted starting structures were relaxed again at a k-point where that band lies 0.92 eV higher. None gave a settled structure with those electrons localised in the gap. A DX centre isn't ruled out.", "These further numbers aren't settled. A state at a charge of 0 isn't counted, since some of the charge is in a band. If it is counted, then by HSE06's own states, at +1 and 0, (+1/0) lies 0.38 eV inside the conduction band. The energy of so spread an electron depends on the cell. At its one k-point, the perfect crystal's lowest empty level lies 0.78 eV above the conduction-band bottom, and the electron gains up to 0.18 eV by exchange with itself."], "on_the_method": {"known_error": "Twenty donors' levels were 0.13 eV from measured ones on average, but the eight deeper than 0.1 eV were 0.3 off and the worst 1.2."}}, "run_times": {"this_property": ["Our DFT code, r²SCAN single point (3 atoms, 432 k-points): 4 s on 4 vCPUs (AMD EPYC).", "Our DFT code, HSE06 single point with band energies (3 atoms, 432 k-points, bands at 1 k-point): 5 s on 16 vCPUs (AMD EPYC).", "Our DFT code, r²SCAN single point with band energies (3 atoms, 10×10×10 k-mesh, bands at 4 k-points): 4 s on 4 vCPUs (AMD EPYC).", "Our DFT code, r²SCAN DFPT Γ-point phonons, permittivity and Born charges with their ground state (3 atoms, 432 k-points, further k-points of its own for the field's response): 6 s on 4 vCPUs (AMD EPYC).", "pydefect, finite-size charge corrections, 9 runs: 2 to 3 s each on 4 vCPUs, summing to 19 s.", "Its runs, timed or not, include those on the perfect crystal, and the semilocal search for the defect's structures."]}}